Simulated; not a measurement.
{"formula": "Pd8CuBi2", "space_group": "C2/m", "property": "Bader charges", "method": {"name": "r²SCAN, with Bader's analysis of the density", "program": "our DFT code", "known_error": "In our tests on over 100 crystals, our DFT code's and VASP's mean charges of an element differed by 0.01 e in the median, and by about 0.3 e at most, in perchlorates, where our DFT code's match a calculation with all the electrons."}, "notes": ["Sites are numbered by element in the order of the structure's list, and are given only where an element's atoms differ by 0.05 e or more.", "A Bader charge is not an oxidation state: in a salt it's usually smaller, and in an alloy it also counts how the atoms share the space.", "Our own script averages the atoms' charges, and gives any maximum of the density on a bond between two like atoms of a non-metal or metalloid to those atoms.", "Electrons between the atoms, as in an electride, count as an atom's unless the density has a maximum there.", "The values leave out spin–orbit coupling."], "structure": {"cell": {"a": 14.572, "b": 4.183, "c": 5.988, "beta": 100.26}, "sites": [["Pd", "4i", 0.0868, 0, 0.4434], ["Pd", "4i", 0.1705, 0, 0.9041], ["Pd", "4i", 0.2796, 0, 0.3596], ["Pd", "4i", 0.4599, 0, 0.2642], ["Cu", "2a", 0, 0, 0], ["Bi", "4i", 0.3556, 0, 0.8109]], "relaxed_in": "r²SCAN", "starting_structure": "a calculated one from the Alexandria database"}, "values": {"mean_charges_e": {"Pd": -0.19, "Cu": 0.23, "Bi": 0.65}, "charges_of_unlike_sites_e": {"Pd1": -0.17, "Pd2": -0.23, "Pd3": -0.18, "Pd4": -0.19}, "mean_basin_volumes_Å3": {"Pd": 16.4, "Cu": 12.0, "Bi": 18.4}}, "ground_state": {"method": "r²SCAN", "program": "our DFT code", "energy_above_hull_meV_per_atom": 33, "magnetic_order": "none"}, "run_times": {"this_property": ["Our DFT code, r²SCAN single point with Bader charges (11 atoms, 540 k-points): 24 s on 16 vCPUs (Intel Xeon)."]}}